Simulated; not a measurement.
{"formula": "ZnTiSb(PO4)3", "space_group": "R3c", "property": "Mössbauer parameters", "of": {"nucleus": "121Sb"}, "method": {"name": "r²SCAN", "program": "dft", "known_error": "In our tests its isomer shifts missed 16 measured ones by 0.5 mm/s on average, and its quadrupole couplings missed 83 measured ones of various elements, three of them Sb's, by 10% in the median."}, "notes": ["The parameters are for atoms at rest. Velocities are for the γ ray of 37.13 keV. The coupling is eQVzz, for the ground level's tabulated quadrupole moment Q of −543 mb (Stone, IAEA, INDC(NDS)-0833, 2021).", "The isomer shift is against InSb, from the density at the nucleus by a straight line that is fitted to the measured shifts of 16 sites. In our tests that line put InSb itself at +0.47 mm/s, and not at zero. How well it ranks similar crystals hasn't been tested.", "Spin–orbit coupling is left out, which can move the gradients at and beside Sb. In our tests it moved some heavy elements' by next to nothing, and Bi's in Bi₂Se₃ by over half.", "The remaining notes are on the crystal's structure and ground state.", "The gap in r²SCAN is typically 20 to 30% too narrow, by our tests."], "structure": {"cell": {"a": 8.827, "c": 19.518}, "sites": [["Zn", "6a", 0, 0, -0.0005], ["Ti", "6a", 0, 0, 0.1549], ["Sb", "6a", 0, 0, 0.3403], ["P", "18b", 0.0027, 0.3198, 0.2557], ["O", "18b", -0.002, 0.1669, 0.9191], ["O", "18b", 0.0035, 0.2549, 0.3266], ["O", "18b", 0.005, 0.1934, 0.1998], ["O", "18b", 0.1665, 0.0015, 0.5773]], "relaxed_in": "r²SCAN", "starting_structure": "a calculated one from the Materials Project"}, "values": {"sites": {"Sb": {"isomer_shift_mm_per_s": -7.65, "quadrupole_coupling_mm_per_s": 6.82, "Vzz_1e21_V_per_m2": -15.6, "asymmetry": 0, "Vzz_axis": "along c"}}}, "ground_state": {"method": "r²SCAN", "program": "dft", "energy_above_hull_meV_per_atom": 93, "magnetic_order": "none"}, "notes_on_the_results": {"notes": ["By Löwdin's projections, Sb's valence shell holds 1.78 s and 1.67 p electrons, of which the p orbital along the axis of Vzz holds 0.66 electrons, and the two across it 0.51 each on average. These counts move charge from anions to cations, so they compare only between sites with like neighbours, and to about 0.03 electron. In our tests an imbalance of under 0.2 electron followed the gradient poorly. In a few test crystals an s electron was worth about −19 mm/s of shift, and a p electron +1."]}, "run_times": {"this_property": ["r²SCAN single point with electric field gradients (36 atoms, 108 k-points): 19 s on 16 vCPUs (Intel Xeon).", "r²SCAN single point (36 atoms, 108 k-points): 18 s on 16 vCPUs (Intel Xeon).", "Together these used 9.9 vCPU-minutes."]}}